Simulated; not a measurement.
{"formula": "LiAlGe", "space_group": "F-43m", "property": "point defect", "of": {"defect": "Al vacancy"}, "method": {"name": "HSE06 supercell at one k-point, with the atoms held where r²SCAN left them after a search in PBEsol, and corrected for its size", "program": "VASP 6.6.1, with our DFT code for the band gap and the permittivities, our DFT code for the step to the valence-band top, and pydefect 0.10.1 for the correction", "known_error": "This sort of defect wasn't checked systematically, but donors' levels deeper than 0.1 eV were 0.3 eV from measured ones on average, and anion vacancies' 0.5 eV. Any check of this hybrid's levels against measurement, here or in the notes, used r²SCAN's step from the supercell's highest filled level to the valence-band top. None was repeated with the hybrid's own step, which is used here. That step is calculated in our DFT code, and is taken to be the same in VASP."}, "notes": ["Each charge's spin was chosen at a k-point that splits degenerate levels, and in PBEsol unless another came close there, so a higher one may be the true one."], "caution": "Some of these results are doubtful; see the notes after them.", "structure": {"cell": {"a": 5.968}, "sites": [["Li", "4a", 0, 0, 0], ["Al", "4b", 0.5, 0.5, 0.5], ["Ge", "4c", 0.25, 0.25, 0.25]], "relaxed_in": "r²SCAN", "starting_structure": "a measured one from the Crystallography Open Database"}, "values": {"host_band_gap_eV": 0.42, "stable_charges": [0, -1, -2, -3], "further_charges_may_be_stable": true, "transition_levels": [{"charges": "0/-1", "above_valence_band_eV": null, "below_conduction_band_eV": null}, {"charges": "-1/-2", "above_valence_band_eV": null, "below_conduction_band_eV": null}, {"charges": "-2/-3", "above_valence_band_eV": null, "below_conduction_band_eV": null}]}, "ground_state": {"method": "r²SCAN", "program": "our DFT code", "energy_above_hull_meV_per_atom": 0, "magnetic_order": "none"}, "notes_on_the_results": {"notes": ["Charges from +3 to −3 were calculated, in a supercell of 48 atoms whose images lie 10.3 Å apart. There, at one mean-value k-point, away from Γ, VASP relaxed 30 defect structures with PBEsol, and then, with r²SCAN, the best at each charge that the defect held. A relaxation stops, often at its first step in the second functional, once it is predicted to gain under 4 meV more in the first or 8 meV in the second, and that gain is counted. One that runs out of steps may have up to 50 meV left. The size correction (after Kumagai and Oba) uses a static permittivity of 16.9.", "VASP then ran HSE06 on six of the defect's structures and on the perfect cell, with the atoms held. Those are the states that were stable in r²SCAN or might become so, and the hybrid hasn't tested any other charge. The valence-band top is the perfect cell's highest level, moved by HSE06's own step from its k-point to the true top, and the gap of 0.4 eV is HSE06's by our DFT code. The step from the perfect cell's highest filled level to the valence-band top is 0.90 eV, by two HSE06 runs in our DFT code on r²SCAN's structures: the perfect supercell at its one k-point, and the crystal's own cell on a k-mesh. Having only one k-point shifts that level, usually downwards through the exact exchange, and counting the step from it cancels that error.", "A hybrid can put a charge's structures and spins in another order than r²SCAN does, and tends to favour bonds between anions. So any other one that r²SCAN had relaxed was to be repeated too, if by r²SCAN's differences of energy it would come within 0.2 eV of being stable in HSE06, within 0.5 eV at a charge that HSE06 hadn't yet run, or within 0.8 eV where it has more such bonds than r²SCAN's choice. That added one run, at a charge of 0. For the charge of 0, a state with three more such bonds and one unpaired electron lies 0.12 eV below the first one that HSE06 ran, and takes its place. r²SCAN had put it about as low as its own choice. One further state at a charge of +2 was left out, since r²SCAN holds its carriers only loosely. It may be stable all the same.", "As the Fermi level rises through the gap, the defect's charge goes from 0 to −1, then −2, then −3. (0/−1) isn't settled: at a charge of 0, a further hole may well be held like the one before it, but this method can't show by how much. It isn't known whether the defect can turn positive.", "At a charge of −3, its 4 nearest Ge (at first 2.58 Å away) move about 0.15 Å outwards, and its 6 nearest Li (at first 2.98 Å away) move about 0.3 Å inwards. At a charge of −2, with one unpaired electron and 49% of the atoms' spin on two Ge, its 4 nearest Ge (at first 2.58 Å away) move about 0.15 Å outwards, and its 6 nearest Li (at first 2.98 Å away) move by 0.2 to 0.4 Å inwards. At a charge of −1, with two unpaired electrons and 54% of the atoms' spin on four Ge, its 4 nearest Ge (at first 2.58 Å away) move about 0.15 Å outwards, and its 6 nearest Li (at first 2.98 Å away) move about 0.25 Å inwards.", "At a charge of −1 or above, the vacancy's holes can bond the anions around it in many ways. So further starting structures brought those anions together, or moved one towards the empty site. The most promising new structures, if any, were also relaxed in r²SCAN, and count where it finds them clearly lower. A still lower one isn't ruled out. That near the conduction-band bottom, and at so high a charge, (−1/−2) and (−2/−3) may not lie in the gap at all, given the error of the correction for the cell's size.", "These further numbers aren't settled. Another state at a charge of 0 isn't counted, since a carrier has a wide orbital, which in so small a cell gains too much by exchange with itself. If it is counted, then by HSE06's own states, at +1, 0, −1, −2 and −3, (0/−1) lies 0.24 eV inside the valence band. The energy of so spread a hole depends on the cell. At its one k-point, the perfect crystal's highest filled level lies 0.90 eV below the valence-band top, and the hole gains up to 0.15 eV by exchange with itself.", "The study in r²SCAN has these doubts, which the hybrid hasn't tested. With the Fermi level at the conduction-band bottom, Li on Al's site and a distant vacancy of Li together cost 1.4 eV less, so there this vacancy may turn into such a pair.", "The charge −2 is stable by only 0.10 eV, which is within this method's error, so it may not be stable at all.", "Separate calculations, on this crystal or similar ones, suggest that, at a charge of 0, −1, −2 or −3, the vacancy may have a lower structure than this search found, in which an atom of another element has left its own site for the empty one. So the values that this is estimated to change most aren't given, and others may be off by some tenths of an eV. The other values and notes are for the structures that were found, which may persist behind a barrier that wasn't calculated.", "The remaining notes are on the crystal's structure and ground state.", "Learned potentials relaxed some other structures of this formula and put them higher, and DFT didn't calculate them, so one may still be lower.", "In r²SCAN, a gap as narrow as this crystal's is often half the real one, or less."]}, "run_times": {"this_property": ["Our DFT code, r²SCAN single point (3 atoms, 6×6×6 k-mesh): 4 s on 4 vCPUs (AMD EPYC).", "Our DFT code, HSE06 single point with band energies (3 atoms, 7×7×7 k-mesh, bands at 2 k-points): 19 s on 16 vCPUs (AMD EPYC).", "Our DFT code, r²SCAN single point with band energies (3 atoms, 7×7×7 k-mesh, bands at 4 k-points): 5 s on 4 vCPUs (AMD EPYC).", "Our DFT code, r²SCAN DFPT Γ-point phonons, permittivity and Born charges with their ground state (3 atoms, 7×7×7 k-mesh, 10×10×10 k-mesh for the density and further k-points of its own for the field's response): 20 s on 4 vCPUs (AMD EPYC).", "pydefect, finite-size charge corrections, 38 runs: 2 to 3 s each on 4 vCPUs (AMD EPYC), summing to 79 s.", "Our DFT code, HSE06 single point of the perfect supercell for the step to the valence-band top (48 atoms, 1 k-point): 24 s on 16 vCPUs (Intel Xeon).", "Our DFT code, HSE06 single point with band edges for the step to the valence-band top (3 atoms, 441 k-points): 16 s on 16 vCPUs (Intel Xeon).", "Its runs, timed or not, include those on the perfect crystal, and the semilocal search for the defect's structures."]}}